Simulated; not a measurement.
{"material": "amorphous SiO₂/largely crystalline HfO₂ with an oxide layer of 75% Ti and 25% Nb", "family": "dipole layers between amorphous silica and largely crystalline hafnia", "design": {"dopant": "Ti", "codopant": "Nb", "share": 25}, "added_cations_1e14_per_cm2": {"Nb": 1.81, "Ti": 5.44}, "method": "Learned potentials made this structure. NEP89 quenched the two films, and PET-MAD relaxed them, and then, with every mass set to 25 u, melted the middle of the stack at 5000 K, held it at 3200 K for 4.5 ps, cooled it to 1400 K in 9 ps and then to 100 K, and relaxed it. r²SCAN at 500 eV (PAW, Γ point, dipole correction) then relaxed it for up to 12 steps, towards 0.12 eV/Å. Atoms tagged 0 stayed where the potentials put them, and those tagged 2 moved as one body. The undoped stacks' and crystalline oxides' values were calculated beforehand in the DFT code, with the same PAW files. A threshold shift is the vacuum step of a blank, which is the same stack with a layer of HfO₂, less this stack's.", "check_against_measurements": "This method missed its check: for six elements, differences between mean shifts were 0.32 V off, where 0.25 was allowed and predicting no change gives 0.44. That supports a large change's direction, and not its size. The other quantities are unchecked. No measured shift was compared for Nb. Measured with Ti alone, in other stacks: about +0.25 V for 1 nm of its oxide (Maeng et al., Applied Physics Letters 96, 082905, 2010).", "limits": "There is no silicon channel, gate metal or fixed charge, and the layer was put at the interface by hand. The potentials have no explicit long-range electrostatics. PET-MAD's energies favour large dipoles more than r²SCAN's do, so it probably exaggerates differences between layers. The slab's free faces can set its gap. The melt's height is fixed by an assumed volume for each oxide, which the added thickness mostly repeats.", "note": "This is one small glass. Its step scatters from glass to glass by 0.6 to 1.2 V, depending on the layer, so only the mean of many is a prediction. A state's shares are as the DFT code divides it among the atoms, and another division would give other shares.", "zero_of_the_shifts": "The blank only adds HfO₂ to HfO₂, which should shift nothing, yet its vacuum step lies 0.26 ± 0.05 V from that of the stack with no layer, for an unknown cause. So the zero of these shifts is unsure by about that much, and those from the blank were mostly more negative than the measured ones. This layer's mean shift is negative from the blank and positive from the stack with no layer, so the calculation doesn't show which way it moves a threshold.", "threshold_shift_of_all_cells_V": {"mean": -0.107, "standard_error": 0.066, "cells": 125, "mean_from_the_stack_with_no_layer": 0.155}, "r2SCAN": {"vacuum_step_hafnia_less_silica_eV": -0.94, "slab_gap_eV": 2.874, "highest_filled_state_shares": {"O": 0.96, "Si": 0.0, "Hf": 0.04, "Ti": 0.0, "Nb": 0.0}, "lowest_empty_state_shares": {"O": 0.23, "Si": 0.01, "Hf": 0.02, "Ti": 0.64, "Nb": 0.11}, "threshold_shift_V": -0.75, "largest_force_left_eV_per_angstrom": 0.074, "dopants": {"Nb": {"effective_coordination_number": 4.35, "oxygen_bond_angstrom": 1.908, "share_of_its_oxygens_on_Si": 0.44, "share_of_its_oxygens_on_Hf": 0.33}, "Ti": {"effective_coordination_number": 4.55, "oxygen_bond_angstrom": 1.878, "share_of_its_oxygens_on_Si": 0.4, "share_of_its_oxygens_on_Hf": 0.56}}, "Si_O_Si_bridges": 38, "oxygens_on_one_Si": 19, "O_O_bonds": 0}, "structure_from_the_learned_potentials": {"cell_angstrom": [10.5, 10.5, 29.0], "elements": "O O O O O O O O O Si O O Si Si O Si Si Si O O O O O O O Si O O O O O Si O O O O O O O O O O Si Si Si O Si O O O Si O O O Si Si O O Si Si Si O Si O Si Si O O Si O Si Si O Hf O O O O O O O Hf Hf O O O Hf Hf O Hf O O O Hf Hf O Hf O O O Hf O O O O O O Hf O O O O Hf O O Hf O Hf Hf O O O O Hf O Hf O O O O O Hf O Hf Hf O Hf Hf O Hf O Hf O O Ti O O O O O Ti Nb O O Ti Ti O Ti O O O O Ti O O O O O Nb", "tags": "1001000100101011101011011101100011011110001100100000001011101111101100002221211212211121211222111111121212112122211111221221121112222212212221221111111111111111111111111", "positions_angstrom": [[2.11, 2.942, 10.134], [7.977, 2.748, 6.837], [0.426, 9.484, 7.419], [0.208, 10.037, 12.287], [2.584, 2.646, 5.709], [4.185, 0.449, 6.17], [9.515, 9.741, 5.232], [1.74, 5.461, 9.988], [2.039, 4.202, 7.736], [7.746, 1.691, 8.032], [5.008, 3.944, 13.508], [6.371, 1.012, 7.576], [2.376, 1.463, 9.477], [0.568, 9.525, 5.793], [8.939, 6.455, 14.593], [5.45, 5.58, 9.497], [2.577, 5.925, 13.499], [9.56, 9.828, 8.207], [3.886, 1.106, 10.041], [1.297, 8.131, 5.295], [8.481, 6.392, 9.975], [1.248, 0.532, 10.112], [8.597, 4.931, 5.595], [7.966, 0.932, 11.852], [7.625, 2.212, 9.512], [3.116, 8.905, 16.685], [0.085, 3.268, 6.207], [8.254, 8.367, 12.141], [3.672, 5.823, 14.684], [8.351, 9.051, 7.452], [9.152, 0.88, 8.037], [5.559, 10.349, 6.828], [4.755, 9.106, 16.897], [9.932, 6.42, 12.104], [2.138, 6.81, 7.471], [0.252, 3.912, 11.86], [9.725, 9.44, 9.772], [2.887, 7.029, 12.395], [8.053, 3.668, 11.554], [9.245, 4.48, 8.179], [2.243, 1.184, 7.862], [7.773, 6.522, 7.546], [8.538, 6.888, 11.496], [0.51, 9.74, 10.731], [9.147, 3.828, 6.671], [1.614, 5.299, 5.413], [3.55, 3.322, 13.348], [8.038, 7.598, 5.21], [1.598, 0.23, 5.46], [6.657, 4.666, 8.806], [1.607, 3.85, 6.217], [4.051, 5.562, 8.729], [10.165, 6.702, 6.575], [6.602, 9.758, 5.689], [4.6, 1.361, 11.483], [1.216, 6.734, 6.136], [1.135, 5.784, 14.186], [2.733, 9.558, 12.612], [5.426, 8.644, 9.521], [2.69, 1.112, 6.292], [2.861, 8.389, 11.493], [1.494, 8.446, 10.62], [7.476, 2.244, 11.073], [4.084, 8.54, 10.464], [1.555, 4.186, 11.003], [8.066, 5.465, 8.727], [5.297, 5.11, 11.029], [6.583, 9.439, 10.314], [8.619, 6.443, 6.174], [5.19, 9.317, 8.06], [2.451, 5.576, 8.484], [8.099, 9.102, 5.84], [5.571, 3.954, 21.973], [4.101, 7.454, 23.36], [2.805, 2.207, 23.735], [3.593, 5.504, 19.674], [5.248, 9.204, 23.786], [9.424, 9.124, 20.066], [8.483, 3.367, 17.718], [8.1, 3.955, 21.783], [1.714, 2.754, 19.795], [6.687, 5.704, 22.264], [1.436, 2.207, 22.26], [0.101, 7.171, 16.57], [6.84, 5.827, 20.114], [7.851, 8.644, 15.952], [1.438, 9.206, 22.258], [7.909, 3.206, 15.734], [10.499, 2.204, 23.787], [5.173, 9.938, 18.87], [5.928, 7.118, 9.405], [2.806, 9.209, 23.733], [2.804, 5.71, 23.734], [4.101, 0.454, 23.363], [7.564, 3.895, 19.516], [0.747, 4.628, 17.16], [3.731, 3.148, 19.441], [6.61, 9.487, 20.179], [1.098, 1.865, 17.422], [3.003, 3.242, 14.864], [6.335, 10.35, 15.807], [2.851, 7.456, 21.776], [4.312, 1.264, 19.245], [5.246, 5.703, 23.786], [7.574, 1.339, 15.489], [8.055, 5.707, 23.739], [7.155, 2.053, 20.144], [2.78, 1.634, 16.226], [0.321, 3.956, 21.974], [5.562, 4.052, 18.972], [0.322, 7.456, 21.973], [10.499, 9.206, 23.786], [9.352, 7.455, 23.366], [2.536, 7.72, 17.595], [6.886, 9.458, 13.925], [9.318, 4.761, 13.106], [9.422, 4.803, 19.617], [0.878, 0.24, 18.716], [4.1, 3.953, 23.364], [8.101, 0.456, 21.781], [1.739, 9.276, 19.973], [8.057, 2.207, 23.74], [8.102, 7.454, 21.781], [0.116, 3.395, 18.596], [0.902, 6.377, 19.956], [6.688, 2.206, 22.266], [9.725, 4.0, 15.037], [5.851, 2.473, 11.388], [10.114, 9.011, 14.573], [2.85, 0.456, 21.777], [5.573, 0.456, 21.974], [9.353, 0.454, 23.364], [0.322, 0.456, 21.97], [1.436, 5.707, 22.26], [2.54, 7.441, 19.548], [5.247, 2.204, 23.79], [6.689, 9.205, 22.263], [8.228, 0.201, 19.661], [5.575, 7.454, 21.972], [9.351, 3.955, 23.367], [8.056, 9.208, 23.738], [9.414, 7.037, 20.06], [2.848, 3.956, 21.779], [10.498, 5.706, 23.788], [5.194, 6.065, 19.107], [6.844, 0.005, 17.89], [7.45, 5.986, 12.367], [1.593, 0.883, 14.699], [2.498, 8.825, 15.184], [4.797, 5.986, 17.244], [8.523, 8.203, 14.214], [1.309, 9.779, 13.916], [10.06, 9.858, 17.605], [2.663, 4.489, 12.462], [6.978, 9.908, 12.061], [9.314, 8.311, 17.031], [3.467, 3.378, 17.379], [0.133, 5.572, 15.756], [4.629, 0.96, 15.785], [6.02, 3.92, 16.064], [3.469, 2.004, 12.462], [9.855, 1.482, 19.362], [6.393, 4.427, 12.368], [8.584, 7.3, 18.319], [7.517, 3.977, 13.896], [4.623, 7.908, 19.342], [2.553, 10.32, 17.367], [5.271, 0.114, 12.2], [4.372, 4.622, 16.107]]}, "structure_after_r2SCAN": {"cell_angstrom": [10.5, 10.5, 29.0], "elements": "O O O O O O O O O Si O O Si Si O Si Si Si O O O O O O O Si O O O O O Si O O O O O O O O O O Si Si Si O Si O O O Si O O O Si Si O O Si Si Si O Si O Si Si O O Si O Si Si O Hf O O O O O O O Hf Hf O O O Hf Hf O Hf O O O Hf Hf O Hf O O O Hf O O O O O O Hf O O O O Hf O O Hf O Hf Hf O O O O Hf O Hf O O O O O Hf O Hf Hf O Hf Hf O Hf O Hf O O Ti O O O O O Ti Nb O O Ti Ti O Ti O O O O Ti O O O O O Nb", "tags": "1001000100101011101011011101100011011110001100100000001011101111101100002221211212211121211222111111121212112122211111221221121112222212212221221111111111111111111111111", "positions_angstrom": [[2.153, 2.944, 10.104], [7.977, 2.748, 6.837], [0.426, 9.484, 7.419], [0.195, 10.0, 12.261], [2.584, 2.646, 5.709], [4.185, 0.449, 6.17], [9.515, 9.741, 5.232], [1.738, 5.467, 9.975], [2.039, 4.202, 7.736], [7.746, 1.691, 8.032], [5.021, 3.936, 13.554], [6.371, 1.012, 7.576], [2.407, 1.46, 9.469], [0.568, 9.525, 5.793], [8.991, 6.378, 14.624], [5.451, 5.581, 9.5], [2.617, 5.942, 13.43], [9.56, 9.828, 8.207], [3.933, 1.12, 9.998], [1.297, 8.131, 5.295], [8.506, 6.388, 9.956], [1.285, 0.535, 10.126], [8.597, 4.931, 5.595], [7.999, 0.976, 11.838], [7.608, 2.226, 9.498], [3.198, 8.847, 16.52], [0.085, 3.268, 6.207], [8.299, 8.384, 12.056], [3.706, 5.823, 14.595], [8.351, 9.051, 7.452], [9.152, 0.88, 8.037], [5.559, 10.349, 6.828], [4.833, 9.089, 16.707], [9.952, 6.432, 12.082], [2.138, 6.81, 7.471], [0.28, 3.887, 11.81], [9.738, 9.446, 9.765], [2.923, 7.033, 12.316], [8.071, 3.723, 11.495], [9.245, 4.48, 8.179], [2.243, 1.184, 7.862], [7.773, 6.522, 7.546], [8.562, 6.894, 11.464], [0.534, 9.733, 10.709], [9.147, 3.828, 6.671], [1.614, 5.299, 5.413], [3.555, 3.324, 13.295], [8.038, 7.598, 5.21], [1.598, 0.23, 5.46], [6.657, 4.666, 8.806], [1.607, 3.85, 6.217], [4.051, 5.562, 8.729], [10.165, 6.702, 6.575], [6.602, 9.758, 5.689], [4.642, 1.375, 11.442], [1.216, 6.734, 6.136], [1.154, 5.772, 14.061], [2.739, 9.579, 12.552], [5.454, 8.646, 9.509], [2.69, 1.112, 6.292], [2.881, 8.406, 11.446], [1.518, 8.445, 10.568], [7.498, 2.281, 11.06], [4.111, 8.573, 10.435], [1.588, 4.179, 10.972], [8.066, 5.465, 8.727], [5.313, 5.112, 11.035], [6.626, 9.455, 10.256], [8.619, 6.443, 6.174], [5.19, 9.317, 8.06], [2.451, 5.576, 8.484], [8.099, 9.102, 5.84], [5.755, 3.962, 21.763], [4.286, 7.463, 23.15], [2.99, 2.216, 23.525], [3.758, 5.492, 19.46], [5.432, 9.212, 23.576], [9.721, 9.243, 19.77], [8.622, 3.315, 17.581], [8.285, 3.964, 21.573], [1.869, 2.826, 19.671], [6.872, 5.712, 22.054], [1.621, 2.216, 22.05], [0.268, 7.103, 16.501], [6.977, 5.841, 19.901], [7.835, 8.568, 15.804], [1.622, 9.214, 22.048], [8.031, 3.1, 15.628], [10.683, 2.212, 23.577], [5.286, 9.928, 18.69], [5.936, 7.116, 9.407], [2.991, 9.217, 23.523], [2.989, 5.719, 23.524], [4.285, 0.463, 23.153], [7.705, 3.91, 19.334], [0.894, 4.538, 17.017], [3.88, 3.16, 19.278], [6.77, 9.491, 19.969], [1.216, 1.79, 17.385], [2.972, 3.216, 14.784], [6.366, 10.332, 15.641], [3.035, 7.464, 21.566], [4.414, 1.254, 19.03], [5.43, 5.712, 23.575], [7.688, 1.252, 15.29], [8.24, 5.716, 23.529], [7.301, 2.056, 19.94], [2.837, 1.596, 16.153], [0.505, 3.965, 21.764], [5.714, 4.032, 18.808], [0.506, 7.465, 21.762], [10.684, 9.214, 23.576], [9.536, 7.464, 23.156], [2.694, 7.627, 17.418], [6.872, 9.384, 13.799], [9.379, 4.746, 13.059], [9.536, 4.886, 19.406], [0.882, 0.061, 18.588], [4.284, 3.962, 23.154], [8.286, 0.464, 21.571], [1.932, 9.219, 19.794], [8.242, 2.216, 23.53], [8.287, 7.463, 21.571], [0.28, 3.341, 18.491], [1.088, 6.344, 19.772], [6.873, 2.215, 22.055], [9.817, 3.928, 14.908], [5.878, 2.508, 11.39], [10.107, 8.884, 14.522], [3.035, 0.465, 21.567], [5.757, 0.465, 21.763], [9.538, 0.463, 23.154], [0.507, 0.464, 21.759], [1.621, 5.716, 22.05], [2.737, 7.393, 19.365], [5.432, 2.213, 23.58], [6.873, 9.214, 22.053], [8.327, 0.24, 19.442], [5.759, 7.463, 21.762], [9.535, 3.964, 23.157], [8.241, 9.217, 23.528], [9.623, 7.041, 19.838], [3.033, 3.965, 21.569], [10.683, 5.715, 23.578], [5.367, 6.042, 18.868], [6.913, 0.033, 17.691], [7.466, 6.032, 12.372], [1.593, 0.828, 14.651], [2.53, 8.736, 15.038], [5.013, 5.912, 17.003], [8.511, 8.098, 14.116], [1.311, 9.736, 13.87], [10.115, 9.86, 17.282], [2.705, 4.489, 12.39], [7.026, 9.925, 12.003], [9.426, 8.284, 16.763], [3.59, 3.362, 17.226], [0.229, 5.518, 15.682], [4.679, 0.952, 15.63], [6.137, 3.733, 15.996], [3.507, 2.01, 12.411], [9.986, 1.463, 19.214], [6.426, 4.455, 12.382], [8.717, 7.394, 18.154], [7.558, 3.963, 13.833], [4.795, 7.885, 19.137], [2.589, 10.23, 17.21], [5.316, 0.128, 12.146], [4.518, 4.521, 15.912]]}, "run_times": ["melt and quench of 2 cells with the learned potential PET-MAD, 64 runs (169 atoms): 2,472 to 5,498 s each on 4 vCPUs (AMD EPYC, Intel Xeon).", "r²SCAN relaxation, 127 runs (169 atoms): 113 to 826 s each on 16 vCPUs (AMD EPYC, Intel Xeon).", "HSE06 single point, 4 runs (169 atoms): 507 to 950 s each on 16 vCPUs (AMD EPYC, Intel Xeon)."]}